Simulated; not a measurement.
{"formula": "FrRb2Au3Sb2", "space_group": "R-3m", "property": "spin–orbit splittings at the band edges", "method": {"name": "r²SCAN with spin–orbit coupling", "program": "dft", "known_error": "In our tests on 11 semiconductors with no atom heavier than tellurium, r²SCAN's split-off energies were typically 5% under the measured ones (in Carrier and Wei, arXiv:cond-mat/0403409), while its gaps are usually too narrow, and its spin splittings have had only one test against measurement (Sakano et al., arXiv:1205.3005)."}, "notes": ["The bands, and so the gap, were made self-consistent with spin–orbit coupling, with no atom moved.", "The crystal has an inversion, which with time reversal keeps every level twofold, so no band's spins are split.", "Coordinates of k are in the reciprocal axes of the conventional cell.", "The remaining notes are on the crystal's structure and ground state.", "Nearly all the compounds of Fr from which the hull is built are copies of like elements' compounds, so a missing competing phase is likelier than usual.", "The gap in r²SCAN+rVV10 is typically 20 to 30% too narrow, by our tests."], "structure": {"cell": {"a": 6.511, "c": 21.9}, "sites": [["Fr", "3a", 0, 0, 0], ["Rb", "6c", 0, 0, 0.4197], ["Au", "9d", 0.5, 0, 0.5], ["Sb", "6c", 0, 0, 0.2527]], "relaxed_in": "r²SCAN+rVV10", "starting_structure": "a guess, made by putting other elements into another crystal's structure, with its cell estimated from like compounds, by learned potentials and a fit to DFT's volumes"}, "values": {"r²SCAN_gap_without_the_coupling_eV": 1.25, "r²SCAN_gap_with_the_coupling_eV": 1.18, "valence_top_at": "near k = (0.08, 0.46, 1)", "conduction_bottom_at": "zone-boundary point k = (0, 0, 1.5)", "valence_spin_splitting_meV": 0, "valence_spin_splitting_coefficient_α_eV_Å": 0, "conduction_spin_splitting_meV": 0, "conduction_spin_splitting_coefficient_α_eV_Å": 0}, "ground_state": {"method": "r²SCAN+rVV10", "program": "dft", "energy_above_hull_meV_per_atom": 0, "magnetic_order": "none"}, "notes_on_the_results": {"notes": ["Without the coupling, neither edge is a threefold level that lies clear of the other bands, so no split-off energy is given."]}, "run_times": {"this_property": ["r²SCAN single point, 2 runs (8 atoms): 17 s (50 k-points) and 30 s (196 k-points) on 4 vCPUs (Intel Xeon).", "r²SCAN single point with band energies, 2 runs (8 atoms, 50 k-points): 22 s (bands at 9 k-points) and 27 s (bands at 29 k-points) on 4 vCPUs (Intel Xeon).", "r²SCAN+SOC single point with band energies (8 atoms, 50 k-points, with a search for the band edges over many further k-points): 90 s on 16 vCPUs (AMD EPYC).", "Together these used 30 vCPU-minutes."]}}